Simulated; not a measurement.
{"formula": "GeS2", "space_group": "P4_2/nmc", "property": "shifts of the vibrations at Γ with pressure", "method": {"name": "harmonic modes at Γ, from force constants by displacements in r²SCAN+rVV10, in cells with 2% less and more volume, with the shape and atoms relaxed", "program": "The DFT code, with our own scripts for the modes and their slopes", "known_error": "In our tests on 14 insulators without moments, half of 62 measured slopes, all under 10 cm⁻¹ per GPa, were met within 0.4, and nine in ten within 1.1."}, "notes": ["A Grüneisen parameter is −d ln ν/d ln V, and a slope is that times the frequency over the bulk modulus, both at zero pressure and 0 K.", "Under 50 cm⁻¹ neither a Grüneisen parameter nor a slope counts as a value, since a small error in the forces can change them much.", "In our tests, two codes' Grüneisen parameters differed by up to 0.15 for lines above 170 cm⁻¹, and mostly by up to 0.4 for those from 90 to 150, and none under 90 was compared. For a line near 90 cm⁻¹ that pressure softens fast, they were −5.9 and −4.4.", "Polar modes are taken at their transverse frequencies.", "The remaining notes are on the crystal's structure and ground state.", "A real form can lie above another if it is made at high pressure or temperature. DFT can also misrank two forms, as r²SCAN puts rutile above anatase, and hcp Co above bcc.", "The gap in r²SCAN+rVV10 is typically 20 to 30% too narrow, by our tests."], "caution": "The crystal's structure or ground state is in some doubt; see the notes after the results.", "values": {"highest_mode_slope_cm-1_per_GPa": 3.7, "highest_mode_gruneisen_parameter": 0.21, "least_gruneisen_parameter_of_modes_from_50_cm-1": -0.4, "modes": [{"frequency_cm-1": 41, "symmetry": "Eg", "allowed_in": "Raman", "gruneisen_parameter": null, "slope_cm-1_per_GPa": null, "kinetic_energy_and_motion": "Ge 57%, S 43%"}, {"frequency_cm-1": 57, "symmetry": "B1g", "allowed_in": "Raman", "gruneisen_parameter": 6.2, "slope_cm-1_per_GPa": 13.8, "kinetic_energy_and_motion": "Ge 54%, S 46%"}, {"frequency_cm-1": 126, "symmetry": "Eu", "allowed_in": "infrared", "gruneisen_parameter": -0.4, "slope_cm-1_per_GPa": -2.0, "kinetic_energy_and_motion": "S 81%, Ge 19%"}, {"frequency_cm-1": 136, "symmetry": "Eg", "allowed_in": "Raman", "gruneisen_parameter": 0.2, "slope_cm-1_per_GPa": 1.3, "kinetic_energy_and_motion": "S 83%, Ge 17%"}, {"frequency_cm-1": 336, "symmetry": "Eu", "allowed_in": "infrared", "gruneisen_parameter": 0.4, "slope_cm-1_per_GPa": 5.2, "kinetic_energy_and_motion": "S 72%, Ge 28%; stretches Ge–S"}, {"frequency_cm-1": 345, "symmetry": "Eg", "allowed_in": "Raman", "gruneisen_parameter": 0.64, "slope_cm-1_per_GPa": 8.6, "kinetic_energy_and_motion": "S 74%, Ge 26%; stretches Ge–S"}, {"frequency_cm-1": 353, "symmetry": "B2u", "allowed_in": "neither Raman nor infrared", "gruneisen_parameter": 0.22, "slope_cm-1_per_GPa": 3.1, "kinetic_energy_and_motion": "S 100%"}, {"frequency_cm-1": 356, "symmetry": "A1g", "allowed_in": "Raman", "gruneisen_parameter": 0.37, "slope_cm-1_per_GPa": 5.2, "kinetic_energy_and_motion": "S 100%"}, {"frequency_cm-1": 452, "symmetry": "A2u", "allowed_in": "infrared", "gruneisen_parameter": 0.13, "slope_cm-1_per_GPa": 2.2, "kinetic_energy_and_motion": "S 53%, Ge 47%; stretches Ge–S"}, {"frequency_cm-1": 463, "symmetry": "B1g", "allowed_in": "Raman", "gruneisen_parameter": 0.21, "slope_cm-1_per_GPa": 3.7, "kinetic_energy_and_motion": "S 54%, Ge 46%; stretches Ge–S"}], "bulk_modulus_GPa": 26, "percent_change_of_axes_for_1_percent_of_volume": {"a": 0.09, "c": 0.81}}, "measured": ["Measured on GeS2 (amorphous): bulk modulus 13.5 GPa."], "structure": {"origin_choice": 2, "cell": {"a": 3.476, "c": 11.006}, "sites": [["Ge", "2a", 0.75, 0.25, 0.75], ["S", "4d", 0.25, 0.25, 0.1221]], "relaxed_in": "r²SCAN+rVV10", "starting_structure": "a calculated one from the Materials Project"}, "ground_state": {"method": "r²SCAN+rVV10", "program": "dft", "energy_above_hull_meV_per_atom": 26, "magnetic_order": "none"}, "notes_on_the_results": {"notes": ["A separate calculation of its harmonic spectrum, by frozen waves, found no imaginary mode at its own wavevectors.", "The remaining notes are on the crystal's structure and ground state.", "The crystal lies 26 meV per atom above another structure of this formula, a measured one (COD 1528803) in space group I-42d, whose strongest bonds, judged by their lengths, form a three-dimensional network."]}, "run_times": {"this_property": ["r²SCAN+rVV10 relaxation in a fixed cell, 5 runs (6 atoms, 288 k-points): from 6 s (1 step) to 10 s (3 steps) on 4 vCPUs (AMD EPYC), summing to 38 s.", "r²SCAN+rVV10 finite-difference Γ-point phonons with their ground state, 3 runs (6 atoms, 128 k-points): 12 to 14 s each on 16 vCPUs (AMD EPYC), summing to 40 s.", "Together these used 13 vCPU-minutes."]}}